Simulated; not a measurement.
{"formula": "Y6MnGa2", "space_group": "P-62m", "property": "magnetic moments under pressure", "method": {"name": "r²SCAN, from cells of slightly less and more volume with the shape and atoms relaxed, at 0 K", "program": "dft", "known_error": "In our tests of r²SCAN on three strongly magnetic metals, the net moment's fall with pressure was within 12% of the measured one in two of them, but three times too small in YFe₂, and in 29 crystals whose d ln m/d ln V was 1 or more, another meta-GGA found no magnetic order in half, and typically differed by a factor of two in the rest."}, "notes": ["The remaining notes are on the crystal's structure and ground state.", "r²SCAN can give a metal moments that are too large, or that the real one lacks, and can choose the wrong order."], "values": {"log_moment_slope_with_log_volume": 0.34, "hydrostatic_bulk_modulus_GPa": 53.9}, "structure": {"cell": {"a": 8.398, "c": 3.964}, "sites": [["Y", "3f", 0.4039, 0, 0], ["Y", "3g", 0.7406, 0, 0.5], ["Mn", "1a", 0, 0, 0], ["Ga", "2d", "1/3", "2/3", 0.5]], "relaxed_in": "r²SCAN", "starting_structure": "a calculated one from the Alexandria database"}, "ground_state": {"method": "r²SCAN", "program": "dft", "energy_above_hull_meV_per_atom": 61, "magnetic_order": "ferrimagnetic"}, "notes_on_the_results": {"notes": ["With 2% less and more volume (steps of 0.02 in ln V), and the shape and atoms relaxed, in the same magnetic order, the pressure changes by +1.12 and −1.04 GPa, which is a bulk modulus of 53.9 GPa. Each 1% of volume changes a by 0.27% and c by 0.45%.", "The integral of the spin density's size, which is 0.95 μB per atom, changes by −0.70% when squeezed and by +0.65% when stretched, so d ln m/d ln V is 0.34. The net moment changes by −0.049 and +0.055 μB per formula unit."]}, "run_times": {"this_property": ["r²SCAN relaxation in a fixed cell, 7 runs (9 atoms, 468 k-points, spin-polarised): from 34 s (3 steps) to 63 s (4 steps) on 16 vCPUs (Intel Xeon), summing to 5.5 min."]}}